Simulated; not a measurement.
{"formula": "SrCa2BiN", "space_group": "P4/mmm", "property": "lattice thermal conductivity", "of": {"temperature_K": 600}, "method": {"name": "the phonons' Boltzmann equation with three-phonon, four-phonon and isotope scattering, and wave-like tunnelling between branches, on forces from r²SCAN+rVV10", "program": "The DFT code, phono3py 4.13 and FourPhonon 1.3, with our own scripts for the force constants", "known_error": "In our test of r²SCAN near 300 K on 7 crystals with such strongly damped phonons, it was typically a factor of 1.4 from the measured value, and mostly too low."}, "notes": ["Sr and Ca are ordered here on sites with like surroundings, over which a real sample may mix them at random. The conductivity is the ordered model's. Scattering by disorder is left out, so the disordered alloy's may be several times lower, above all where it mixes unlike masses.", "The conductivity is a mean over directions, for the perfect lattice as it is at 0 K, whether or not that survives to this temperature.", "The force constants were fitted to the forces in 102 randomly displaced supercells, with Born charges found by perturbation theory with r²SCAN.", "The strongest bonds set the cubic forces' share, which says little of a loosely held atom.", "The carriers' medians are weighted by the heat that each mode carries, and that of the free path needn't be the product of the other two. These medians follow whichever modes still carry the heat, so more scattering can raise them.", "Branches are counted from the lowest at each wavevector.", "The phonons' mesh has 2,925 wavevectors, and a listed mode's share of the heat is that of all its equivalent wavevectors together. The modes nearest Γ also stand for the longer waves that the mesh misses, so their shares, and those of the lowest frequencies, depend on the mesh. The four-phonon rates are sampled at random, so the lifetime and share of a mode that is scattered mostly that way can be far off.", "Tunnelling between branches is in the conductivity, and is left out of the shares of the heat and of the medians.", "Wavevectors q are in the reciprocal axes of the conventional cell.", "The vibrations are calculated without spin–orbit coupling, which can shift them with such heavy atoms.", "The remaining notes are on the crystal's structure and ground state.", "The ground state's two gaps alone don't show whether spin–orbit coupling has inverted the bands.", "Without spin–orbit coupling, the gap in r²SCAN+rVV10 of a compound of Pb, Bi or Po can be far wider than the real one, as it is in PbTe and Bi₂Te₃.", "With spin–orbit coupling a gap in r²SCAN+rVV10 is usually too narrow, unless the bands are inverted, so it needn't be nearer the real one than the gap without."], "caution": "Some of these results are doubtful; see the notes after them.", "values": {"conductivity_W_per_m_K": 2.1, "conductivity_by_axis_W_per_m_K": {"a": 2.3, "b": 2.3, "c": 1.8}, "isotopically_pure_conductivity_W_per_m_K": 2.1, "conductivity_in_100_nm_grains_W_per_m_K": 1.8, "conductivity_by_axis_within_one_100_nm_grain_W_per_m_K": {"a": 2.0, "b": 2.0, "c": 1.5}, "frequency_below_which_heat_is_carried_in_100_nm_grains_cm-1": {"50%": 95, "90%": 294}, "percent_of_heat_by_the_lowest_three_branches_in_100_nm_grains": 44, "lattice_thermal_diffusivity_mm2_per_s": 1.3, "isochoric_heat_capacity_MJ_per_m3_K": 1.64, "heat_carriers": {"median_free_path_nm": 3.5, "median_speed_km_per_s": 2.3, "median_lifetime_ps": 2.7, "percent_of_heat_capacity_that_carries_half_the_heat": 7.4}, "frequency_below_which_heat_is_carried_cm-1": {"50%": 74, "90%": 269}, "percent_of_heat_by_frequency_cm-1": {"0 to 50": 36, "50 to 100": 23, "100 to 150": 16, "150 to 200": 10, "200 to 250": 4, "250 to 300": 3, "300 to 350": 4, "over 350": 5}, "percent_of_heat_by_branch": {"1": 12, "2": 21, "3": 19, "4": 5, "5": 6, "6": 6, "7 to 15": 32}, "modes_that_carry_the_most_heat": [{"branch": 3, "at": "q = (1/15, 0, 1/13)", "equivalent_wavevectors": 8, "frequency_cm-1": 30, "speed_km_per_s": 4.0, "lifetime_ps": 21, "percent_of_heat": 2.8}, {"branch": 2, "at": "q = (1/15, 0, 0)", "equivalent_wavevectors": 4, "frequency_cm-1": 15, "speed_km_per_s": 3.2, "lifetime_ps": 38, "percent_of_heat": 1.7}, {"branch": 3, "at": "q = (1/15, 1/15, 0)", "equivalent_wavevectors": 4, "frequency_cm-1": 31, "speed_km_per_s": 4.5, "lifetime_ps": 22, "percent_of_heat": 1.7}, {"branch": 2, "at": "q = (1/15, 0, 1/13)", "equivalent_wavevectors": 8, "frequency_cm-1": 20, "speed_km_per_s": 2.9, "lifetime_ps": 25, "percent_of_heat": 1.7}, {"branch": 3, "at": "q = (1/15, 1/15, 1/13)", "equivalent_wavevectors": 8, "frequency_cm-1": 37, "speed_km_per_s": 4.0, "lifetime_ps": 15, "percent_of_heat": 1.6}, {"branch": 1, "at": "q = (1/15, 0, 0)", "equivalent_wavevectors": 4, "frequency_cm-1": 13, "speed_km_per_s": 2.8, "lifetime_ps": 49, "percent_of_heat": 1.6}, {"branch": 3, "at": "q = (2/15, 1/15, 1/13)", "equivalent_wavevectors": 16, "frequency_cm-1": 49, "speed_km_per_s": 3.3, "lifetime_ps": 8.6, "percent_of_heat": 1.1}, {"branch": 3, "at": "q = (0, 0, 1/13)", "equivalent_wavevectors": 2, "frequency_cm-1": 23, "speed_km_per_s": 4.4, "lifetime_ps": 23, "percent_of_heat": 1.1}], "heat_capacity_weighted_anharmonic_linewidth_percent_of_frequency": 5.2, "cubic_forces_at_classical_thermal_displacements_percent_of_harmonic": 20, "four_phonon_percent_of_heat_carrying_phonons_scattering": 18, "tunnelling_percent_of_conductivity": 9}, "structure": {"cell": {"a": 4.905, "c": 5.155}, "sites": [["Sr", "1a", 0, 0, 0], ["Ca", "2e", 0, 0.5, 0.5], ["Bi", "1c", 0.5, 0.5, 0], ["N", "1b", 0, 0, 0.5]], "relaxed_in": "r²SCAN+rVV10", "starting_structure": "a calculated one from the Alexandria database"}, "ground_state": {"method": "r²SCAN+rVV10", "program": "dft", "energy_above_hull_meV_per_atom": 20, "magnetic_order": "none"}, "notes_on_the_results": {"notes": ["The conductivity would be 24% higher without four-phonon scattering, and 3% lower in the relaxation-time approximation.", "Our own correction for the longest sound waves, which phono3py's mesh samples poorly, gives 6% of the conductivity.", "The grains' walls are taken to scatter every phonon. The conductivity in grains includes 0.20 W/(m K) of tunnelling, which was calculated again with the walls' scattering added to the modes' widths. The values by axis within one grain include tunnelling.", "Tunnelling isn't calculated again for the mean values without four-phonon scattering and with one isotope of each element, but is held at 0.20 W/(m K).", "By the fitted force constants, the lowest optical mode at Γ is 74 cm⁻¹, moving the atoms mostly along c, with 46% of its kinetic energy on Bi, 28% on Sr and 24% on Ca; and the lowest mode of the waves that double the cell, at A, is 54 cm⁻¹, moving the atoms mostly perpendicular to c, with 43% of its kinetic energy on Sr, 38% on Bi and 19% on Ca. A mode can be low because its atoms are heavy, so these shares needn't show which atom is held most loosely.", "At 600 K its phonons are strongly damped. Heat then also shifts their frequencies, which is left out, and can change the value by a third or more.", "A separate calculation of its harmonic spectrum, by frozen waves, found no imaginary mode at its own wavevectors."]}, "run_times": {"this_property": ["Drawing of randomly displaced supercells: 1 s on 4 vCPUs (AMD EPYC).", "r²SCAN+rVV10 single point, 106 runs: from 8 s (20 atoms, 3×3×3 k-mesh) to 40 s (30 atoms, 4×4×4 k-mesh) on 16 vCPUs (AMD EPYC), summing to 30 min.", "r²SCAN DFPT permittivity and Born charges with their ground state (5 atoms, 320 k-points, 3,211-point k-mesh for the density and further k-points of its own for the field's response): 25 s on 16 vCPUs (AMD EPYC).", "phono3py and FourPhonon, phonon Boltzmann transport with three-phonon scattering and randomly sampled four-phonon processes, after a fit of force constants to given forces (5 atoms, 2,925 three-phonon q-points): 3.4 min on 16 vCPUs (AMD EPYC).", "Together these used 9.1 vCPU-hours."]}}